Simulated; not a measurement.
{"formula": "K3EuSi3O8(OH)2", "space_group": "Pnma", "property": "electric field gradients and quadrupole couplings", "method": {"name": "r²SCAN", "program": "dft", "known_error": "In our tests on 74 crystals, none a known magnet or with a U, 83 quadrupole couplings lay typically 10% from the measured ones, but small ones can be far off, and in four salts with nearly degenerate d orbitals Fe's Mössbauer splittings were mostly 1.6 to 3 times too large."}, "notes": ["The gradients are for atoms at rest. Vzz is the tensor's principal value of largest size. A coupling is the size of eQVzz/h, for the isotope's tabulated quadrupole moment Q (Stone, IAEA, INDC(NDS)-0833, 2021). A site's number counts its element's sites in the structure's order.", "Spin–orbit coupling is left out, which can move the gradients at and beside Eu. In our tests it moved some heavy elements' by next to nothing, and Bi's in Bi₂Se₃ by over half.", "The gradients are those of the magnetic state, whose order, uneven filling of the orbitals or slight distortion can give a site a gradient or an asymmetry that the structure's symmetry forbids. Where it makes a site's atoms differ, the largest is given. An NQR line leaves out the hyperfine field of that order, which would split it.", "Our tests had no ²H. Where water or a CH₃, NH₃ or NH₄ group turns, a measured coupling is an average, and can be far smaller.", "The remaining notes are on the crystal's structure and ground state.", "r²SCAN puts Eu's filled 4f levels too high, which narrows the gap of a compound of divalent Eu or closes it, and its volume can be 5% too small. It also binds trivalent Eu too weakly, by about 0.6 eV for each Eu atom beyond its usual error, in our test against measurement.", "Beside the open 4f shell of trivalent Ce, Eu or Yb, the gap in r²SCAN usually opens at the 4f levels, and was 4 to 8 times too narrow in our tests on five oxides.", "r²SCAN can choose the wrong magnetic order, or give one to a crystal that really has none."], "caution": "Some of these results are doubtful; see the notes after them.", "values": {"sites": {"K1": {"Vzz_1e21_V_per_m2": -2.58, "asymmetry": 0.94, "Vzz_axis": "towards a neighbouring O", "isotope": "39K", "quadrupole_coupling_size_MHz": 3.77, "highest_NQR_line_MHz": 2.14}, "K2": {"Vzz_1e21_V_per_m2": -1.64, "asymmetry": 0.77, "Vzz_axis": "towards a neighbouring O", "isotope": "39K", "quadrupole_coupling_size_MHz": 2.4, "highest_NQR_line_MHz": 1.31}, "Eu": {"Vzz_1e21_V_per_m2": null}, "H": {"Vzz_1e21_V_per_m2": 2.68, "asymmetry": 0.07, "isotope": "2H", "quadrupole_coupling_size_MHz": 0.185, "highest_NQR_line_MHz": 0.142}, "Si1": {"Vzz_1e21_V_per_m2": -3.34, "asymmetry": 0.86}, "Si2": {"Vzz_1e21_V_per_m2": -2.71, "asymmetry": 0.82}, "O1": {"Vzz_1e21_V_per_m2": 3.96, "asymmetry": 0.08, "isotope": "17O", "quadrupole_coupling_size_MHz": 2.45, "highest_NQR_line_MHz": 0.735}, "O2": {"Vzz_1e21_V_per_m2": 3.83, "asymmetry": 0.26, "isotope": "17O", "quadrupole_coupling_size_MHz": 2.37, "highest_NQR_line_MHz": 0.702}, "O3": {"Vzz_1e21_V_per_m2": 3.97, "asymmetry": 0.48, "isotope": "17O", "quadrupole_coupling_size_MHz": 2.46, "highest_NQR_line_MHz": 0.709}, "O4": {"Vzz_1e21_V_per_m2": 4.15, "asymmetry": 0.15, "isotope": "17O", "quadrupole_coupling_size_MHz": 2.57, "highest_NQR_line_MHz": 0.767}, "O5": {"Vzz_1e21_V_per_m2": 9.47, "asymmetry": 0.69, "isotope": "17O", "quadrupole_coupling_size_MHz": 5.86, "highest_NQR_line_MHz": 1.63}, "O6": {"Vzz_1e21_V_per_m2": 7.31, "asymmetry": 0.44, "isotope": "17O", "quadrupole_coupling_size_MHz": 4.52, "highest_NQR_line_MHz": 1.31}}}, "structure": {"cell": {"a": 13.239, "b": 13.585, "c": 5.931}, "sites": [["K", "4c", 0.126, 0.25, 0.0719], ["K", "8d", 0.1367, 0.0183, 0.4166], ["Eu", "4c", 0.4574, 0.25, 0.9203], ["H", "8d", 0.0733, 0.4381, 0.8906], ["Si", "4c", 0.2486, 0.25, 0.5742], ["Si", "8d", 0.0982, 0.6007, 0.9156], ["O", "4c", 0.1283, 0.25, 0.5583], ["O", "4c", 0.2926, 0.25, 0.8253], ["O", "8d", 0.0317, 0.6274, 0.1356], ["O", "8d", 0.0411, 0.6246, 0.6835], ["O", "8d", 0.1325, 0.0178, 0.9187], ["O", "8d", 0.2102, 0.6535, 0.9295]], "relaxed_in": "r²SCAN", "starting_structure": "a measured one from the Crystallography Open Database"}, "ground_state": {"method": "r²SCAN", "program": "dft", "energy_above_hull_meV_per_atom": 0, "magnetic_order": "ferromagnetic", "kind_of_order_is_decided_in_this_method": false}, "notes_on_the_results": {"notes": ["In 10²¹ V/m², Vzz comes out as −8.11 (asymmetry 0.84) at Eu. That isn't given as a value, since the f shell isn't half full, and this calculation can't be relied on for which of its orbitals are filled.", "Where the asymmetry is near 1, Vzz's sign and axis say little.", "The remaining notes are on the crystal's structure and ground state.", "Its Eu has a moment of about 6 μB, which marks it as trivalent, or nearly so. The real trivalent ion has no moment in its ground state, since its orbital moment, which is left out here, cancels its spin. r²SCAN also puts its one empty majority-spin 4f level at or just above the Fermi level, which closes any real gap or makes it far too narrow.", "The magnetic order is undecided, since the lowest states are too close to rank with confidence."]}, "run_times": {"this_property": ["r²SCAN single point with electric field gradients (76 atoms, 40 k-points, spin-polarised): 4.5 min on 16 vCPUs (Intel Xeon)."]}}